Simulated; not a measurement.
{"formula": "Na4US5", "space_group": "I4/m", "property": "refractive index and optical absorption", "method": {"name": "r²SCAN with spin–orbit coupling, by independent particles, with the shift that would give HSE06's gap without the coupling, and without excitons, local fields or phonons", "program": "dft", "known_error": "In our tests it missed 15 measured gaps of compounds of Tl, Pb or Bi by 0.4 eV on average, mostly too low, and eight refractive indices were 4% too high."}, "notes": ["Each transition is smeared by 0.1 eV, which limits how well an onset is placed.", "The remaining notes are on the crystal's structure and ground state.", "With spin–orbit coupling a gap in r²SCAN is usually too narrow, so it needn't be nearer the real one than the gap without."], "caution": "Some of these results are doubtful; see the notes after them.", "values": {"refractive_index_at_long_wavelengths": 2.37, "electronic_permittivity": 5.62, "refractive_index_at_589_nm": 2.98, "refractive_index_at_589_nm_by_polarisation": {"across c": 2.64, "along c": 3.58}, "birefringence_at_long_wavelengths": 0.019, "birefringence_at_589_nm": 0.947, "abbe_number": null, "onset_of_direct_absorption_at_1_per_μm_eV": 1.99, "onset_above_band_gap_eV": 0.14, "onset_of_direct_absorption_at_10_per_μm_eV": 2.07, "direct_absorption_at_589_nm_per_μm": 12, "efficiency_of_an_ideal_solar_cell_0.5_μm_thick_by_direct_absorption_percent": 21.0}, "structure": {"cell": {"a": 8.969, "c": 5.518}, "sites": [["Na", "8h", 0.1988, 0.4006, 0], ["U", "2a", 0, 0, 0], ["S", "2b", 0, 0, 0.5], ["S", "8h", 0.0836, 0.7326, 0]], "relaxed_in": "r²SCAN", "starting_structure": "a calculated one from the Open Quantum Materials Database"}, "ground_state": {"method": "r²SCAN", "program": "dft", "energy_above_hull_meV_per_atom": 31, "magnetic_order": "none"}, "notes_on_the_results": {"notes": ["Every transition is moved up by 1.04 eV, which without the coupling would make the least direct gap 2.13 eV, as in HSE06. The coupling narrows r²SCAN's least direct gap by 0.14 eV, to 0.95 eV, which the shift makes 1.99 eV. It narrows r²SCAN's band gap by 0.22 eV, and the same change turns the 2.07 eV in HSE06 into 1.85 eV.", "The absorption at 589 nm is rough: near that height above the edge, a sum on this k-mesh without the coupling can give over three times the converged absorption. The absorption that is given below without the coupling is the converged one.", "Up to 9 eV, the mean ε₂, smoothed by 0.1 eV, has peaks of 3.8 at 2.2 eV, 3.7 at 3.0 eV, 4.4 at 3.6 eV and 5.1 at 6.2 eV.", "Light of 589 nm lies above the direct gap, so the index there is the real part of a complex one, which we haven't tested and which can change fast with the wavelength. The mean index doesn't rise from 656 nm to 486, where it is 2.86 and 2.46, so it has no Abbe number.", "Sunlight (AM1.5G) offers 18.3 mA/cm² above the band gap of 1.85 eV, of which a film 500 nm thick on a mirror, with no reflection at its front, absorbs 14.8 by direct transitions. With only the radiative loss of a perfect absorber with that gap, a film's efficiency would be 21.0%. That is as uncertain as the absorption near the edge.", "Without the coupling, by the same functional and shift, absorption would reach 1 per μm at 2.17 eV, which is 0.10 eV above its band gap of 2.07 eV; the index at 589 nm would be 2.86; a film's efficiency would be 18.3%.", "With an empty 5f shell, the real absorption can begin far under HSE06's gap. UO₃'s begins about 1 eV under it (Wei et al., Chem. Sci. 16, 6744, 2025), and uranyl salts absorb from 2.5 eV (Skrodzki et al., Sci. Rep. 8, 11629, 2018), though our HSE06 gives UO₂F₂ a gap of 5.0 eV. The shift exceeds the unshifted direct gap with the coupling, so the strength of the absorption near the edge is uncertain. r²SCAN misplaces the f levels of uranium, so the transitions from or to them are unreliable.", "HSE06's own gap with the coupling is 1.70 eV, where this spectrum takes 1.85.", "The remaining notes are on the crystal's structure and ground state.", "At its size, the gap in r²SCAN is typically 20 to 40% too narrow, by our tests, and can be under half the real one."]}, "run_times": {"this_property": ["r²SCAN single point (10 atoms, 45 k-points): 7 s on 4 vCPUs (Intel Xeon).", "HSE06 single point with band energies (10 atoms, 81 k-points, bands at 5 k-points): 88 s on 16 vCPUs (AMD EPYC).", "r²SCAN+SOC single point with band energies (10 atoms, 45 k-points, with a search for the band edges over many further k-points): 5 s on 16 vCPUs (AMD EPYC).", "r²SCAN+SOC single point with independent-particle optics (10 atoms, 192 k-points, 5,184-point k-mesh for the optics, 108 empty bands): 22 min on 32 vCPUs (Intel Xeon).", "r²SCAN single point with independent-particle optics (10 atoms, 192 k-points, 5,184-point k-mesh for the optics, 94 bands): 3.0 min on 16 vCPUs (Intel Xeon).", "r²SCAN single point with independent-particle optics (10 atoms, 96 k-points, 48-point k-mesh for the optics, 94 bands, k·p interpolation between the k-points): 51 s on 4 vCPUs (Intel Xeon).", "Together these used 13 vCPU-hours."]}}